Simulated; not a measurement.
{"property": "capture of carriers at a defect's level", "host": "α-Al₂O₃", "formula": "Al2O3", "space_group": "R-3c", "defect": "a vacancy of O next to a vacancy of O", "symbol": "v_O–v_O", "level": "(-1/-2)", "series": ["Capture at the levels of v_O–v_O in α-Al₂O₃", "Capture at the (-1/-2) level of v_O in α-Al₂O₃, alone and with a neighbouring defect"], "method": "Every value is calculated by DFT, and not measured, in our plane-wave PAW DFT code. Each is under its method's name: the screened hybrid HSE06; DD-r²SCAN, which is r²SCAN with a share of 1/ε∞ = 0.322 of unscreened exact exchange; the middle-range hybrid HISS; or plain r²SCAN, whose gap is too narrow. The cell has 190 sites, on r²SCAN's lattice, with one mean-value k-point and smooth cutoffs centred on 510 eV (HSE06 and HISS) and 540 eV (DD-r²SCAN and r²SCAN). Each charge's start came from a search of many sites, shapes and spins in r²SCAN and HSE06, on an earlier build. HSE06 relaxed those starts. To find two states that a downhill path joins, one charge's structure is then given the other charge and relaxed. Each method relaxed both states at those spins, and followed each along the line through the minima, with closed shells kept unpolarised. Lower electronic states were searched for at both minima's structures, and not at the other points. The points take a looser SCF tolerance than the default, which moved a test's energy by under 0.2 meV. Where the carrier leaves its orbital on the defect, the difference of the two curves is extended as a straight line. Levels have Kumagai and Oba's correction (Phys. Rev. B 89, 195205), and count from that method's own band edges. The ions beyond the cell are added, as a second vibration that a point charge displaces, to the relaxation energies, Huang–Rhys factors, light, barriers and cross-sections. Cross-sections follow Alkauskas, Yan and Van de Walle (Phys. Rev. B 90, 075202), on each method's anharmonic curves. All take HSE06's electron–phonon coupling with the bands within 26 meV of the edge, uncorrected for the cell's charge, and a point charge's Sommerfeld factor at HSE06's harmonic mean mass. That analysis is by our own code. There is no spin–orbit coupling, dispersion term, vibrational entropy or narrowing of the gap by vibrations.", "lab_check": {"result": "This kind missed most of the marks that were set before it was compared with measurements. Only its levels passed. The figures are HSE06's, mostly for Si, Ge and GaN, and no gate oxide or silicon nitride was checked.", "levels": "Passed in HSE06 and DD-r²SCAN, and missed in the other two. 55 of 57 were found, and missed by 0.13 eV on average (10% of the gap), and by up to 0.67. DD-r²SCAN's missed by 0.13, HISS's by 0.18 and r²SCAN's by 0.28. Differences within a host missed by 0.14 eV, which is 90% of their mean size, though those over 0.2 eV had the right sign in 93% of pairs. The only three in oxides (Ga₂O₃ and ZnO) were all about 0.4 eV too shallow (34 to 71% of their depth). HSE06's gaps of GaN and AlN are 8% too narrow, and the other hybrids' 5 to 16% too wide. Oxides' gaps may be further off.", "relaxation_energies": "Missed. 20 were too large by 0.17 eV on average (53% of the measured mean), as an offset and not a factor, and the other hybrids' were larger still. In GaN about 0.07 eV of that comes from how the measured ones are defined. Changes within a host were good to 28%, and those over 0.1 eV had the right sign in 96% of pairs. Ten phonon energies were 37% too low, largely as they leave out the ions beyond the cell.", "light": "Missed. All 16 energies were too low, by 0.45 eV on average (17%; DD-r²SCAN's missed by 12% and HISS's by 11%) and by up to 1.3 in ZnO, though changes over 0.2 eV within a host all had the right sign. Ten widths in GaN were within 11% on average, but their order was unreliable.", "cross_sections": "Missed badly. 30 of 44 got a value. The 16 that release under three times their relaxation energy were off by a median factor of 10, and by up to 10⁵. The other 14 were off by a median factor of about 6,000, and by up to 10¹⁰ or more, nearly all too low, as were all 7 at attractive centres.", "barriers": "Missed. The cross-sections' own had a value for only 11, which missed by 0.02 eV on average, or as much as their size. Of the 16 classical barriers on the curves, 8 were under 0.1 eV, and the rest were 0.12 to 2.3 eV. So a high barrier or a small cross-section here doesn't show that the real capture is slow."}, "known_error": "A random sample, of 69 levels of 25 defects, was repeated in HSE06 in a cell about twice as large, at one k-point. In gaps over 2 eV the levels moved by 0.3% of the gap on average, the relaxation energies by 1.5% of their mean and the barriers by 5% of theirs. In narrower gaps those were 1.3%, 7% and 27%, the last mostly in a few cases. Cross-sections typically moved under twofold, but at worst by over 10⁵ (in Ge). By the later, fuller set of those repeats, about one in nine distances between the minima, and one in seven Huang–Rhys factors, moved by 10% or more. Searching 26 crossings in all coordinates changed their barriers by about 20% of their mean, and lowered 5 by over 0.1 eV. In a small cell, VASP's HSE06 repeated 172 sums of the two relaxation energies to 0.3% of their mean in the wider gaps, and to 0.5% in the narrower. In one more it ended in another electronic state, and was 55% higher. A barrier that rests on an extended curve is rough. Searching 61 defects again, with three times the random moves, found a lower state at 7 of their 183 stable charges (4%).", "definitions": "Q is the mass-weighted distance along the straight line from the higher charge's minimum (x = 0) to the lower's (x = 1). A charge's relaxation energy is its energy at the other's structure above its own minimum. Its phonon energy is from the cell's curvature along Q about that minimum, and its Huang–Rhys factor counts the phonons in its relaxation. A barrier on the curves is the least classical energy at which the two states meet, with the carrier at its band's edge. Tunnelling or a crossing off the line can make a real activation energy far lower, and a repulsive centre's field adds to it. Marcus's is (released − λ)²/4λ, for the mean relaxation energy λ, where the two are within twofold. A capture is inverted if it releases more than the final charge's relaxation energy. Light's energies are vertical ones, between the level and that band's edge. They're given where they lie in the gap and both charges keep the carrier on the defect, and don't show that it glows. A width is at half height, for a Gaussian. It takes one vibration along the line for all those in the cell, and so is narrower than they would give wherever soft and stiff ones both take part. A cross-section is for direct capture by many phonons alone, into one final structure, and is the coefficient over √(3kT/m), with the density-of-states mass. It leaves out capture through excited or hydrogen-like states, other vibrations, Auger capture and light, so a real one can be far larger. The carrier is taken to be in its band, though many oxides trap holes by themselves. A host's atom between the sites, with an empty site beside it, has sometimes just swung aside by about 1 Å, with its bonds whole. A small v is a vacancy.", "band_gap_eV": {"HSE06": 8.11, "DD-r²SCAN": 10.15, "HISS": 9.45, "r²SCAN": 7.15}, "level_above_valence_band_eV": {"HSE06": 7.47, "DD-r²SCAN": 8.76, "HISS": 8.26, "r²SCAN": 6.79}, "distance_between_the_minima_u½Å": {"HSE06": 1.98, "DD-r²SCAN": 2.11, "HISS": 1.94, "r²SCAN": 2.12}, "longest_move_of_an_atom_Å": {"HSE06": 0.23, "DD-r²SCAN": 0.25, "HISS": 0.22, "r²SCAN": 0.25}, "part_of_each_relaxation_energy_from_ions_beyond_the_cell_eV": 0.39, "states": [{"charge": -1, "net_spin_μB": 1, "structure_in_HSE06": "A 4-fold site of O is empty. A 4-fold site of O is empty. The two empty sites are 2.62 Å apart.", "relaxation_energy_eV": {"HSE06": 1.14, "DD-r²SCAN": 1.22, "HISS": 1.21, "r²SCAN": 1.14}, "phonon_energy_meV": {"HSE06": 39, "DD-r²SCAN": 39, "HISS": 42, "r²SCAN": 36}, "Huang_Rhys_factor": {"HSE06": 23.0, "DD-r²SCAN": 25.0, "HISS": 23.0, "r²SCAN": 24.0}}, {"charge": -2, "net_spin_μB": 0, "structure_in_HSE06": "A 4-fold site of O is empty. A 4-fold site of O is empty. The two empty sites are 2.62 Å apart. Of the host's other atoms, these have drawn together: Al–Al from 3.22 to 2.64 Å, Al–Al from 3.50 to 2.86 Å, Al–Al from 3.50 to 2.86 Å and Al–Al from 3.22 to 2.64 Å. Of the host's other atoms, these have drawn apart: Al–O from 1.97 to 2.69 Å and O–Al from 1.97 to 2.69 Å.", "relaxation_energy_eV": {"HSE06": 1.12, "DD-r²SCAN": 1.23, "HISS": 1.22, "r²SCAN": 1.09}, "phonon_energy_meV": {"HSE06": 42, "DD-r²SCAN": 41, "HISS": 44, "r²SCAN": 40}, "Huang_Rhys_factor": {"HSE06": 21.0, "DD-r²SCAN": 24.0, "HISS": 22.0, "r²SCAN": 21.0}}], "electron_capture": {"reaction": "v_O–v_O(-1) + e⁻ → v_O–v_O(-2)", "centre": "repulsive", "energy_released_eV": {"HSE06": 0.64, "DD-r²SCAN": 1.39, "HISS": 1.18, "r²SCAN": 0.36}, "barrier_on_the_curves_eV": {"HSE06": 0.05, "DD-r²SCAN": 0.01, "HISS": 0.0}, "Marcus's_barrier_eV": {"HSE06": 0.05, "DD-r²SCAN": 0.01, "HISS": 0.0, "r²SCAN": 0.13}, "emitted_light_eV": {"DD-r²SCAN": 0.16}, "absorbed_light_that_frees_the_carrier_eV": {"HSE06": 1.78, "DD-r²SCAN": 2.61, "HISS": 2.39, "r²SCAN": 1.5}, "direct_multiphonon_cross_section_at_300_K_cm²": {"HSE06": 8.9e-17, "DD-r²SCAN": 5.2e-16, "HISS": 4.6e-16, "r²SCAN": 6.1e-18}, "its_range_among_the_hybrids_in_decades": 0.8, "in_HSE06": {"coupling_eV_per_u½Å": 0.1, "coupling_taken_at": "v_O–v_O(-2)", "Sommerfeld_factor_at_300_K": 0.011, "coefficient_at_300_K_cm³_per_s": 1.7e-09, "cross_section_cm²": {"150 K": 2e-17, "450 K": 1.8e-16}, "its_activation_energy_near_300_K_eV": 0.05}}, "hole_capture": {"reaction": "v_O–v_O(-2) + h⁺ → v_O–v_O(-1)", "centre": "attractive", "energy_released_eV": {"HSE06": 7.47, "DD-r²SCAN": 8.76, "HISS": 8.26, "r²SCAN": 6.79}, "barrier_on_the_curves_eV": {"HSE06": "over 2.5", "DD-r²SCAN": "over 2.5", "HISS": "over 2.5", "r²SCAN": "over 2.5"}, "Marcus's_barrier_eV": {"HSE06": "over 2.5", "DD-r²SCAN": "over 2.5", "HISS": "over 2.5", "r²SCAN": "over 2.5"}, "emitted_light_eV": {"HSE06": 6.33, "DD-r²SCAN": 7.54, "HISS": 7.06, "r²SCAN": 5.65}, "its_width_at_0_K_eV": {"HSE06": 0.63, "DD-r²SCAN": 0.64, "HISS": 0.65, "r²SCAN": 0.62}, "absorbed_light_that_frees_the_carrier_eV": {"DD-r²SCAN": 9.99}, "doubts_on_the_cross_section": "In HSE06 the capture releases over three times its relaxation energy, where one vibration gives far too little, and other routes usually take over. The coupling along the line is very weak, as it is where symmetry forbids it, so other vibrations, or a band just past the edge, may carry the capture. An attractive centre often captures much faster through its hydrogen-like states.", "direct_multiphonon_cross_section_at_300_K_cm²": {"HSE06": "under 1e-24", "DD-r²SCAN": "under 1e-24", "HISS": "under 1e-24", "r²SCAN": "under 1e-24"}, "in_HSE06": {"coupling_eV_per_u½Å": 0.0016, "coupling_taken_at": "v_O–v_O(-1)", "Sommerfeld_factor_at_300_K": 31.0}}, "agreement_between_methods": {"the_level_lies": {"in the gap's upper half": "HSE06, DD-r²SCAN, HISS and r²SCAN"}, "the_lower_barrier_on_the_curves_is": {"the electron's": "HSE06, DD-r²SCAN, HISS and r²SCAN"}, "the_electron's_capture_is": {"not inverted": "HSE06, HISS and r²SCAN", "inverted": "DD-r²SCAN"}, "the_hole's_capture_is": {"inverted": "HSE06, DD-r²SCAN, HISS and r²SCAN"}, "range_of_λ_among_the_hybrids_as_percent_of_its_mean": 8}, "atoms_in_HSE06": {"orbital_that_takes_the_carrier": "By Löwdin's projections at x = 0.5 and one k-point, which can make like atoms differ, it has 22% on Al2 (mostly p), 22% on Al1 (mostly p), 14% on Al4 (mostly s) and 14% on Al3 (mostly s), and 2% on the half of the atoms that is furthest from the defect.", "bonds_and_near_distances_that_change_most_Å_from_-1_to_-2": ["Al1–Al6 3.101 → 2.859", "Al5–Al2 3.101 → 2.859", "Al1–Al4 2.816 → 2.640", "Al1–O3 1.932 → 2.050", "O4–Al2 1.932 → 2.050", "O2–Al2 2.057 → 2.164", "Al1–O1 2.057 → 2.163", "Al6–O6 1.902 → 1.955", "Al5–O7 1.902 → 1.955"], "shortest_distances_between_a_vacancy's_neighbours_Å": ["Al–Al 2.50 → 2.40 (2.79 in the perfect crystal)", "Al–Al 2.71 → 2.68 (2.79 in the perfect crystal)", "Al–Al 2.71 → 2.68 (2.79 in the perfect crystal)", "Al–Al 2.82 → 2.64 (3.22 in the perfect crystal)", "Al–Al 2.82 → 2.64 (3.22 in the perfect crystal)", "Al–Al 2.87 → 2.97 (2.65 in the perfect crystal)"], "columns": "atom | place at x = 0, in Å from the defect's middle | move to x = 1, in Å | moments at x = 0 and 1, in μB | Bader charges likewise", "nearest_atoms": ["Al1 | -0.18 -1.13 0.51 | -0.11 0.15 0.13 | 0.18 0.00 | 1.89 2.08", "Al2 | 0.18 1.13 -0.51 | 0.11 -0.15 -0.13 | 0.18 0.00 | 1.89 2.08", "Al3 | 2.34 0.01 -1.93 | 0.02 0.00 -0.04 | 0.13 0.00 | 1.71 1.29", "Al4 | -2.34 -0.01 1.93 | -0.02 0.00 0.04 | 0.13 0.00 | 1.71 1.29", "Al5 | 0.04 -1.37 -2.34 | 0.03 0.02 0.05 | 0.04 0.00 | 2.52 2.52", "Al6 | -0.04 1.37 2.34 | -0.03 -0.02 -0.05 | 0.04 0.00 | 2.52 2.52", "O1 | -1.48 -1.37 -1.07 | -0.04 -0.01 -0.02 | 0.02 0.00 | -1.76 -1.75", "O2 | 1.48 1.37 1.07 | 0.04 0.01 0.02 | 0.02 0.00 | -1.76 -1.75", "O3 | 1.62 -1.47 1.10 | 0.01 -0.01 0.03 | 0.01 0.00 | -1.74 -1.74", "O4 | -1.62 1.47 -1.10 | -0.01 0.01 -0.03 | 0.01 0.00 | -1.74 -1.74", "O5 | -1.68 -1.30 3.32 | -0.03 -0.03 0.06 | 0.03 0.00 | -1.75 -1.75", "O6 | 0.72 2.85 3.25 | -0.01 0.00 0.01 | 0.00 0.00 | -1.72 -1.72", "O7 | -0.72 -2.85 -3.25 | 0.01 0.00 -0.01 | 0.00 0.00 | -1.72 -1.72"], "Bader_electrons_on_no_atom_in_the_whole_cell": [0.65, 1.04]}, "curves_in_HSE06": {"columns": "x | Q in u½Å | the cell's energy in eV above its own minimum, of v_O–v_O(-1) | of v_O–v_O(-2). Brackets mark a point that the curve leaves out, as one charge's electrons are changing their state there or before it, and a dash one that wasn't obtained.", "points": ["-2.02 | -3.99 | 2.547 | –", "-1.43 | -2.83 | 1.376 | (2.815)", "-0.92 | -1.83 | 0.593 | (2.071)", "-0.44 | -0.87 | 0.136 | (1.360)", "0.00 | 0.00 | 0.000 | 0.727", "0.25 | 0.49 | 0.045 | 0.424", "0.50 | 0.99 | 0.182 | 0.194", "0.75 | 1.48 | 0.414 | 0.050", "1.00 | 1.98 | 0.741 | 0.000", "1.42 | 2.81 | 1.522 | 0.150", "1.84 | 3.64 | 2.586 | 0.614", "2.25 | 4.45 | 3.945 | 1.416", "2.67 | 5.28 | 5.668 | 2.620"]}, "host_crystal": {"primitive_cell_Å": ["-4.7596 0.0000 0.0000", "2.3798 -4.1219 0.0000", "-2.3798 1.3740 4.3321"], "supercell_matrix": [[-2, -3, -1], [0, 2, -1], [3, 0, -1]], "nearest_image_Å": 12.7, "means_over_directions_in_r²SCAN": {"optical_permittivity": 3.1, "static_permittivity": 10.1, "mean_longitudinal_optical_phonon_meV": 108}, "masses_of_one_band_and_valley_in_HSE06": {"electron": {"density_of_states": 0.38, "harmonic_mean": 0.38}, "hole": {"density_of_states": 2.1, "harmonic_mean": 0.9}}}, "run_times": ["HSE06 relaxation and search for lower electronic states in our DFT code, 3 runs (188 atoms): 18 to 24 s each on one H100.", "HSE06 in our DFT code: both charges' relaxations, the points of both curves, and the searches for lower electronic states (188 atoms): 130 s on one H100.", "HSE06 relaxation of the perfect supercell, and band edges in the primitive cell, in our DFT code (190 atoms): 22 s on one H200.", "HSE06 electron–phonon couplings with the band edges in our DFT code (188 atoms): 118 s on one H100.", "DD-r²SCAN in our DFT code: both charges' relaxations, the points of both curves, and the searches for lower electronic states (188 atoms): 256 s on one H100.", "DD-r²SCAN relaxation of the perfect supercell, and band edges in the primitive cell, in our DFT code (190 atoms): 14 s on one H200.", "HISS in our DFT code: both charges' relaxations, the points of both curves, and the searches for lower electronic states (188 atoms): 223 s on one H100.", "HISS relaxation of the perfect supercell, and band edges in the primitive cell, in our DFT code (190 atoms): 28 s on one H200.", "r²SCAN in our DFT code: both charges' relaxations, the points of both curves, and the searches for lower electronic states (188 atoms): 698 s on 32 vCPUs (AMD EPYC 9755).", "r²SCAN relaxation of the perfect supercell, and band edges in the primitive cell, in our DFT code (190 atoms): 12 s on 32 vCPUs (AMD EPYC)."]}